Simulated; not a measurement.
{"formula": "V2Mn3Ga3", "space_group": "Immm", "property": "orbital make-up of the electronic states", "method": {"name": "r²SCAN, with Löwdin's projections of the states", "program": "our DFT code", "known_error": "In our tests on 61 crystals, our DFT code and VASP agreed within 0.05 eV on a centre and 1 point on a share nine times in ten, but another choice of orbitals often changes a share by 10 to 60% of itself, and typically moves a centre by 0.1 eV, or by 0.3 for an early metal's d and 0.7 for a metal's p."}, "notes": ["Our DFT code projects the states on free atoms' orbitals, made orthogonal by Löwdin's method, and our own script averages over energy, so counts and shares are approximate.", "A shell's centre is the mean energy of the middle 80% of its filled states, over all its element's atoms, and its marks are the means around their 10% and 90% points. Its count includes its share of the bonds, so a formally empty shell has one too.", "Energies are from the Fermi level, and states are counted down to −12 eV, or −17 for V 3d, Ga 4s and Ga 4p. A shell may have gaps between its marks, so its centre is a mean and needn't be a level. Weight in a distant band can pull a mark far out, and the centre too.", "Densities of states are of both spins, and are converged to about 5%, except beside narrow peaks and in dips. Those at the Fermi level are averaged over about 0.1 eV, so beside a steep edge they take in its tail.", "The rest of the states lies in shells that aren't named, such as most elements' outer s, or in no orbital, as between the atoms. Most metals' empty p shells aren't projected on, so their neighbours' counts and shares take in part of that weight.", "The remaining notes are on the crystal's structure and ground state.", "r²SCAN can give a metal moments that are too large, or that the real one lacks, and can choose the wrong order.", "r²SCAN's large moments on Mn made several metals' volumes over 5% too large in our tests."], "caution": "The crystal's structure or ground state is in some doubt; see the notes after the results.", "values": {"filled_shells": {"V 3d": {"electrons_per_atom": 4.0, "centre_eV": -1.73, "lower_mark_eV": -3.7, "upper_mark_eV": -0.7}, "Mn 3d": {"electrons_per_atom": 5.7, "centre_eV": -2.91, "lower_mark_eV": -4.5, "upper_mark_eV": -1.1}, "Ga 4s": {"electrons_per_atom": 1.2, "centre_eV": -7.27, "lower_mark_eV": -9.7, "upper_mark_eV": -2.9}, "Ga 4p": {"electrons_per_atom": 2.6, "centre_eV": -3.64, "lower_mark_eV": -7.6, "upper_mark_eV": -1.0}}, "states_at_the_fermi_level_per_eV_per_atom": 0.32, "mean_states_per_eV_per_atom_in_ranges_from_the_fermi_level": {"−1.5 to 0 eV": 0.72, "−0.3 to 0 eV": 0.31, "0 to 0.3 eV": 0.38, "0 to 1.5 eV": 0.7}, "shares_at_the_fermi_level_percent": {"Mn 3d": 45, "V 3d": 28, "Ga 4p": 16, "Ga 4s": 2, "the rest": 8}, "states_at_the_fermi_level_per_eV_per_atom_of_its_element": {"V 3d": 0.35, "Mn 3d": 0.38, "Ga 4s": 0.02, "Ga 4p": 0.14}}, "structure": {"cell": {"a": 3.269, "b": 4.175, "c": 16.523}, "sites": [["V", "4i", 0, 0, 0.2556], ["Mn", "2a", 0, 0, 0], ["Mn", "4j", 0.5, 0, 0.3757], ["Ga", "2c", 0.5, 0.5, 0], ["Ga", "4j", 0.5, 0, 0.1312]], "relaxed_in": "r²SCAN", "starting_structure": "a calculated one from the Alexandria database"}, "ground_state": {"method": "r²SCAN", "program": "our DFT code", "energy_above_hull_meV_per_atom": 32, "magnetic_order": "ferrimagnetic", "kind_of_order_is_decided_in_this_method": false}, "notes_on_the_results": {"notes": ["Within 1.5 eV of the Fermi level the density of states, per eV and atom and averaged over about 0.1 eV, is highest (1.21) at −1.30 eV. Within 1.5 eV of the Fermi level it is lowest (0.31) at −0.05 eV.", "The remaining notes are on the crystal's structure and ground state.", "The magnetic order is undecided, since the lowest states are too close to rank with confidence.", "In its magnetic order, a distortion shifts atoms by up to 0.03 Å, which is averaged out in the structure that is given."]}, "run_times": {"this_property": ["Our DFT code, r²SCAN single point with density of states (8 atoms, 11×11×11 k-mesh, 20×20×20 k-mesh for the density of states, spin-polarised): 3.6 min on 16 vCPUs (AMD EPYC)."]}}